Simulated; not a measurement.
{"formula": "CrSbSe2", "space_group": "R-3m", "property": "magnetic ground state among collinear orders", "method": {"name": "r²SCAN", "program": "dft", "known_error": "On metals of V to Ni other than oxides and halides in our tests, it told rightly whether a magnet has a net moment or is an antiferromagnet in 82 of 96, made strong magnets' net moments 14% too large on average, and gave moments to 13 of 22 that have no magnetic order. Its competing phases and elements may have used any of our builds. Put on one zero, their energies agreed within 0.13 meV per atom in nine of ten, but about one magnetic run in fifty ended in another state."}, "notes": ["The moments are spins alone, and a site's is that within a sphere whose radius is about 0.4 of its atom's shortest bond.", "The values with spin–orbit coupling rest on a further run, with no atom moved and the spins started along c. All the others leave it out.", "Plain r²SCAN's moments in the antiferromagnetic metals that we tested were about right where the measured ones are large, but 1 to 2 μB too high where those are about 2 μB or less. Plain r²SCAN also gives moments, small or large, to many metals that have no magnetic order.", "Without a U, r²SCAN can turn an insulating sulfide or selenide with moments into a metal, as r²SCAN did GaV₄S₈ in our tests, though most such metals had no gap in HSE06 either."], "caution": "Some of these results are doubtful; see the notes after them.", "values": {"magnetic_order": "antiferromagnetic", "kind_of_order_is_decided_in_this_method": false, "net_moment_μB_per_formula_unit": 0.0, "site_moments_μB": {"Cr": [2.85, -2.85], "Se": [0.08, -0.08]}, "with_spin_orbit": {"sizes_of_spin_moments_μB": {"Cr": 2.85}}, "without_it_on_the_same_k_points": {"sizes_of_spin_moments_μB": {"Cr": 2.85}}, "list_of_orders": [{"order": "the ground state's order (spins opposed in none of the Cr–Cr pairs at 3.62 Å and all at 8.68 Å)", "energy_meV_per_magnetic_atom": -5.1}, {"order": "spins opposed in none of the Cr–Cr pairs at 3.62 Å and half at 8.68 Å", "energy_meV_per_magnetic_atom": -2.8}, {"order": "parallel spins", "energy_meV_per_magnetic_atom": 0}, {"order": "spins opposed in 1/3 of the Cr–Cr pairs at 3.62 Å and 5/6 at 8.68 Å", "energy_meV_per_magnetic_atom": 3.3}]}, "structure": {"cell": {"a": 3.62, "c": 25.3}, "sites": [["Cr", "3a", 0, 0, 0], ["Sb", "3b", 0, 0, 0.5], ["Se", "6c", 0, 0, 0.388]], "relaxed_in": "r²SCAN", "starting_structure": "a calculated one from the Alexandria database"}, "ground_state": {"method": "r²SCAN", "program": "dft", "energy_above_hull_meV_per_atom": 91}, "notes_on_the_results": {"notes": ["By their coarse meshes of k-points, the list's energies can be several meV off.", "The magnetic order is undecided, since the lowest states are too close to rank with confidence. One of them has a net moment of 3.1 μB per formula unit, and the values are for another. Spins are parallel out to 7.24 Å, and opposed in all of the Cr–Cr pairs at 8.69 Å and in all at 9.41 Å. The spins form alternating (001) layers, 8.4 Å apart.", "This is the lowest state found from nine collinear starts. The list's distances and energies, per Cr, are from rougher runs with fewer k-points, on the structure relaxed from parallel spins. With the two compared states relaxed and with the full k-points, this state lies 3.1 meV per Cr below parallel spins. The list leaves out further states, from +7.5 up."]}}